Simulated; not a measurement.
{"formula": "CaOsBr6", "space_group": "C2/m", "property": "electric field gradients and quadrupole couplings", "method": {"name": "r²SCAN+rVV10", "program": "dft", "known_error": "These runs use the DFT code's usual PAW data, as the ground state did."}, "notes": ["The gradients are for atoms at rest. Vzz is the tensor's principal value of largest size. A coupling is the size of eQVzz/h, for the isotope's tabulated quadrupole moment Q (Stone, IAEA, INDC(NDS)-0833, 2021). A site's number counts its element's sites in the structure's order.", "Spin–orbit coupling is left out, which can move the gradients at and beside Os. In our tests it moved some heavy elements' by next to nothing, and Bi's in Bi₂Se₃ by over half.", "We haven't compared a gradient at Os with measurement, so the known error doesn't cover it.", "The gradients are those of the magnetic state, whose order, uneven filling of the orbitals or slight distortion can give a site a gradient or an asymmetry that the structure's symmetry forbids. Where it makes a site's atoms differ, the largest is given. An NQR line leaves out the hyperfine field of that order, which would split it.", "The gradient at Os depends on how its open d shell is filled, which spin–orbit coupling, left out here, can change. In our tests on four salts of Fe with nearly degenerate d orbitals, the splittings were mostly 1.6 to 3 times too large.", "The remaining notes are on the crystal's structure and ground state.", "The ground state's two gaps alone don't show whether spin–orbit coupling has inverted the bands.", "Without a U, the gap in r²SCAN+rVV10 of a compound with moments on an open d shell can be several times too narrow.", "With spin–orbit coupling a gap in r²SCAN+rVV10 is usually too narrow, unless the bands are inverted, so it needn't be nearer the real one than the gap without.", "The magnetic orders were compared without spin–orbit coupling, which is strong on Os, and can change which is lowest.", "r²SCAN+rVV10 can choose the wrong magnetic order, or give one to a crystal that really has none."], "caution": "The crystal's structure or ground state is in some doubt; see the notes after the results.", "values": {"sites": {"Ca": {"Vzz_1e21_V_per_m2": -2.0, "asymmetry": 0.09, "isotope": "43Ca", "quadrupole_coupling_size_MHz": 1.97, "highest_NQR_line_MHz": 0.423}, "Os": {"Vzz_1e21_V_per_m2": -36.4, "asymmetry": 0.06, "Vzz_axis": "along c", "isotope": "189Os", "quadrupole_coupling_size_MHz": 758, "highest_NQR_line_MHz": 379}, "Br1": {"Vzz_1e21_V_per_m2": 37.6, "asymmetry": 0.11, "isotope": "79Br", "quadrupole_coupling_size_MHz": 280, "highest_NQR_line_MHz": 140}, "Br2": {"Vzz_1e21_V_per_m2": 38.5, "asymmetry": 0.1, "isotope": "79Br", "quadrupole_coupling_size_MHz": 287, "highest_NQR_line_MHz": 144}}}, "structure": {"cell": {"a": 8.176, "b": 10.551, "c": 6.846, "beta": 111.19}, "sites": [["Ca", "2a", 0, 0, 0], ["Os", "2c", 0, 0, 0.5], ["Br", "4i", 0.2698, 0, 0.4109], ["Br", "8j", 0.1342, 0.1696, 0.7654]], "relaxed_in": "r²SCAN+rVV10", "starting_structure": "a calculated one from the Alexandria database"}, "ground_state": {"method": "r²SCAN+rVV10", "program": "dft", "energy_above_hull_meV_per_atom": 71, "magnetic_order": "antiferromagnetic", "kind_of_order_is_decided_in_this_method": false}, "notes_on_the_results": {"notes": ["By Löwdin's projections in the DFT code, Os's d orbitals hold 6.51 electrons, and dxy + dx²−y² − (dxz + dyz)/2 − dz² is −0.59, with z along the axis of Vzz. These counts move charge from anions to cations, so they compare only between sites with like neighbours, and to about 0.03 electron. A positive imbalance makes Vzz more positive, but uneven p orbitals, which aren't counted, often outweigh it.", "The remaining notes are on the crystal's structure and ground state.", "Started from a learned potential's guess instead, DFT relaxes the crystal into another form, with space group P-31m and 31.50 Å³ per atom, which is 16 meV per atom lower, and which the energy above the hull doesn't count.", "By the formula's charges, its Os has four 5d electrons, and in an octahedron spin–orbit coupling usually leaves such an ion with no moment (J = 0). So the real crystal may well have no moments on Os, and no order of them. In our tests K₂OsBr₆ and Ba₂YIrO₆ kept their moments even with the coupling, though both are really non-magnetic (Warzanowski et al., doi:10.1103/PhysRevB.108.125120, 2023; and Hammerath et al., arXiv:1707.06027, 2017)."]}, "run_times": {"this_property": ["r²SCAN+rVV10 single point with electric field gradients (16 atoms, 72 k-points, spin-polarised): 57 s on 4 vCPUs (Intel Xeon).", "r²SCAN+rVV10 single point (16 atoms, 72 k-points, spin-polarised): 46 s on 16 vCPUs (Intel Xeon).", "Together these used 16 vCPU-minutes."]}}